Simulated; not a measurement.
{"formula": "Y2RhZn16", "space_group": "R3m", "property": "Bader charges", "method": {"name": "r²SCAN, with Bader's analysis of the density", "program": "our DFT code", "known_error": "In our tests on over 100 crystals, our DFT code's and VASP's mean charges of an element differed by 0.01 e in the median, and by about 0.3 e at most, in perchlorates, where our DFT code's match a calculation with all the electrons."}, "notes": ["Sites are numbered by element in the order of the structure's list, and are given only where an element's atoms differ by 0.05 e or more.", "A Bader charge is not an oxidation state: in a salt it's usually smaller, and in an alloy it also counts how the atoms share the space.", "Our own script averages the atoms' charges, and gives any maximum of the density on a bond between two like atoms of a non-metal or metalloid to those atoms.", "Electrons between the atoms, as in an electride, count as an atom's unless the density has a maximum there."], "values": {"mean_charges_e": {"Y": 1.65, "Rh": -0.84, "Zn": -0.15}, "charges_of_unlike_sites_e": {"Zn1": 0.0, "Zn2": -0.1, "Zn3": -0.16, "Zn4": -0.25, "Zn5": -0.16}, "mean_basin_volumes_Å3": {"Y": 16.3, "Rh": 18.8, "Zn": 15.1}}, "structure": {"cell": {"a": 8.854, "c": 12.934}, "sites": [["Y", "3a", 0, 0, 0], ["Y", "3a", 0, 0, 0.3306], ["Rh", "3a", 0, 0, 0.5622], ["Zn", "3a", 0, 0, 0.7623], ["Zn", "9b", 0.164, 0.836, 0.4932], ["Zn", "9b", 0.1653, 0.8347, 0.1461], ["Zn", "9b", 0.172, 0.828, 0.8426], ["Zn", "18c", 0.0446, 0.3775, 0.3257]], "relaxed_in": "r²SCAN", "starting_structure": "a calculated one from the Alexandria database"}, "ground_state": {"method": "r²SCAN", "program": "our DFT code", "energy_above_hull_meV_per_atom": 11, "magnetic_order": "none"}, "run_times": {"this_property": ["Our DFT code, r²SCAN single point with Bader charges (19 atoms, 400 k-points): 29 s on 16 vCPUs (AMD EPYC)."]}}